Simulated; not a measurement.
{"formula": "CoTa2S6", "space_group": "C2/m", "property": "magnetic ordering temperature, exchange couplings and magnons", "method": {"name": "r²SCAN+rVV10 fit to collinear orders' energies, with a classical Monte Carlo", "program": "The DFT code and UppASD 6.0.2", "known_error": "On insulators in our tests, it came within a quarter of the measured ordering temperature for 8 of 17, and was mostly too high."}, "notes": ["These values belong to the calculated collinear order, which may well not be the real one, and another order would have others.", "The couplings are from the energies of collinear orders, with the relaxed crystal held. 14 runs were made, in cells of up to 36 atoms. The k-meshes have 36 to 60 points. The order's distortion, which is averaged out of the structure, is left out of these runs too. It lowers the calculated order, so the model can understate that order's stability and its ordering temperature.", "The model leaves out anisotropy, which can hold a collinear order against a small gain.", "The Curie–Weiss temperature is much rougher than an ordering temperature, and can have the wrong sign where couplings compete.", "A coupling's neighbours are the number of such pairs that an atom of its first site has, on average.", "With the same couplings, quantum spins S would have mean-field and Curie–Weiss temperatures (S + 1)/S times as large as these classical ones.", "The values leave out spin–orbit coupling.", "The remaining notes are on the crystal's structure and ground state.", "r²SCAN's large moments can open a gap in a chalcogenide or pnictide of Fe, Co or Ni that is really a metal, as FeSe is, though a real gap may also be over twice as wide.", "r²SCAN+rVV10 can choose the wrong magnetic order, or give one to a crystal that really has none."], "caution": "Some of these results are doubtful; see the notes after them.", "values": {"neel_temperature_K": null, "mean_field_temperature_K": null, "curie_weiss_temperature_K": 112, "model_keeps_the_order": false, "magnon_bandwidth_meV": null, "mean_spins_with_what_they_induce_μB": {"Co": 0.9}, "chief_couplings": [{"pair": "Co–Co", "distance_Å": 3.27, "neighbours": 2, "spins": "half opposed", "J_meV": 17.6}, {"pair": "Co–Co", "distance_Å": 6.21, "neighbours": 4, "spins": "75% opposed", "J_meV": 0.32}, {"pair": "Co–Co", "distance_Å": 6.53, "neighbours": 2, "spins": "opposed", "J_meV": -3.8}]}, "structure": {"cell": {"a": 11.974, "b": 3.266, "c": 9.921, "beta": 117.67}, "sites": [["Co", "2a", 0, 0, 0], ["Ta", "4i", 0.3153, 0, 0.7083], ["S", "4i", 0.0089, 0, 0.2273], ["S", "4i", 0.2072, 0, 0.1182], ["S", "4i", 0.3423, 0, 0.4627]], "relaxed_in": "r²SCAN+rVV10", "starting_structure": "a calculated one from the Alexandria database"}, "ground_state": {"method": "r²SCAN+rVV10", "program": "dft", "energy_above_hull_meV_per_atom": 48, "magnetic_order": "antiferromagnetic", "kind_of_order_is_decided_in_this_method": false}, "notes_on_the_results": {"notes": ["They are fitted to E = −Σ J e·e over pairs of unit vectors, so a positive J favours parallel spins. There are 4 couplings, out to 9.0 Å, which take in those of longer bonds. Of the couplings, 1 is too small to tell from none, and taken as none. The fit misses the energies by 0.64 meV per spin, where those energies span 36 meV per spin. So large a misfit could hide weak couplings that matter, so the results are rough. One of the orders lies 11 meV per spin below the calculated order.", "All of one atom's couplings add up to: Co +6.99 meV. In such a sum each counts as positive where it favours this order. In the model, parallel spins lie 11 meV per spin below this order, with the structure held.", "Cooled in UppASD, the model ends in a spiral or canted state, 11 meV per spin below this order. That gain is 75.8% of the cooled state's energy. In that state the Co–Co pairs at 3.27 Å that are opposed in this order have a mean cosine of +1.00, and the Co–Co pairs at 6.53 Å that are opposed in this order have a mean cosine of +1.00.", "In a classical Monte Carlo (UppASD) the cooled state orders at 11 K, against 112 K in mean field. Since that state isn't the collinear order that was calculated, neither of its temperatures is given as a value. In one direction its order has next to no stiffness, since its layers or chains are hardly coupled or since couplings cancel, and a lone layer or chain of such spins never quite orders. So the Monte Carlo's figure is only an estimate: the temperature at which the order spreads across the finite sample that was simulated, or across one of its layers. Whether and where the real crystal orders would depend on its anisotropy and on quantum fluctuations, which are left out.", "The remaining notes are on the crystal's structure and ground state.", "In its magnetic order, a distortion strains the crystal by up to 1.8% and shifts atoms by up to 0.10 Å, which is averaged out in the structure that is given.", "The ground state's band edges weren't searched for again with spin–orbit coupling, so its gap with that may be too wide."]}, "run_times": {"this_property": ["r²SCAN+rVV10 single point, 14 runs (spin-polarised): from 12 s (18 atoms, 60 k-points) to 66 s (36 atoms, 36 k-points) on 16 vCPUs (AMD EPYC), summing to 6.9 min.", "UppASD, classical Heisenberg Monte Carlo temperature scan with the model's ground state (4 spins and 16 couplings per cell, supercells of some thousands of spins): 79 s on 16 vCPUs (AMD EPYC).", "Together these used 2.2 vCPU-hours."]}}